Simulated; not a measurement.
{"formula": "CaIn2As2", "space_group": "P6_3/mmc", "property": "electronic permittivity and Born charges", "method": {"name": "HSE06 perturbation theory, with the ions held, on the structure from r²SCAN+rVV10", "program": "dft", "known_error": "In our tests of HSE06 on 19 crystals without moments, the electronic permittivity was typically 2% from the measured one, and at worst 35% too low."}, "notes": ["The structure's stability wasn't tested in HSE06."], "caution": "Some of these results are doubtful; see the notes after them.", "values": {"electronic_permittivity": null, "refractive_index": null, "principal_refractive_indices": null, "birefringence": null, "reflectance_below_the_gap": null, "electronic_polarisability_Å3_per_formula_unit": null, "electronic_permittivity_tensor": null, "born_charges_e": null}, "structure": {"cell": {"a": 4.154, "c": 17.7}, "sites": [["Ca", "2a", 0, 0, 0], ["In", "4f", "1/3", "2/3", 0.1714], ["As", "4f", "1/3", "2/3", 0.6024]], "relaxed_in": "r²SCAN+rVV10", "starting_structure": "a calculated one, made by putting other elements into a structure from the Materials Project or the Crystallography Open Database and relaxing it with the learned potential PET-OMat"}, "ground_state": {"method": "r²SCAN+rVV10", "program": "dft", "energy_above_hull_meV_per_atom": 0, "magnetic_order": "none"}, "notes_on_the_results": {"notes": ["The numbers that follow are only as calculated, and are too unsure to count as results. The response to a field didn't converge with the k-points of our usual mesh, and no finer one was run. The DFT code puts the error of ε∞ at 11.", "Electronic permittivity ε∞, with the ions held: 10.83 in the plane of a and b and 11.03 along c, with a mean of 10.90. Well below the gap and above the vibrations, the mean gives a refractive index of 3.301, and the birefringence is 0.031, with the higher index for a field along c.", "Born charges in e, as means over directions: Ca +2.78 (principal values +2.37, +2.37 and +3.60), In +2.04 (principal values +1.48, +2.33 and +2.33), As −3.43.", "Where the gap without exact exchange is narrow or closed, as it is here, HSE06's electronic permittivity can be far off.", "The remaining notes are on the crystal's structure and ground state.", "In r²SCAN+rVV10, a gap as narrow as this crystal's is often half the real one, or less."]}, "run_times": {"this_property": ["HSE06 single point (10 atoms, 54 k-points): 24 s on 16 vCPUs (Intel Xeon).", "HSE06 DFPT permittivity and Born charges with their ground state (10 atoms, 54 k-points, 192-point k-mesh for the field's response in a reduced basis, 9-point k-mesh for the exact exchange in that response): 39 min on 32 vCPUs (AMD EPYC).", "Together these used 21 vCPU-hours."]}}